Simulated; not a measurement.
{"formula": "AgCrF4", "space_group": "Pmna", "property": "refractive index and optical absorption", "method": {"name": "r²SCAN+U by independent particles, moved to HSE06's gap, without excitons, local fields, phonons or spin–orbit coupling", "program": "dft", "known_error": "We have no test on magnets, and in our tests on 54 other crystals with direct gaps over 1.2 eV, it missed the refractive index measured below the gap by 3% on average."}, "notes": ["In a magnet one shift for all transitions is crude, and those within an ion's own shell, which colour many such crystals, are missing.", "The onsets share the error of HSE06's gap. In our tests on 44 magnetic insulators of 3d metals, HSE06 missed the measured gap, mostly an edge of absorption, by 0.7 eV on average, and was usually too wide.", "Coordinates of k are in the reciprocal axes of the conventional cell.", "The remaining notes are on the crystal's structure and ground state.", "In our tests on five chlorides and bromides, the gap in r²SCAN with a U was up to 1.5 eV too narrow. We have tested no fluoride, whose gap may be several eV too narrow.", "r²SCAN+U can choose the wrong magnetic order, or give one to a crystal that really has none."], "structure": {"cell": {"a": 5.291, "b": 5.898, "c": 5.066}, "sites": [["Ag", "2a", 0, 0, 0], ["Cr", "2c", 0.5, 0.5, 0], ["F", "4g", 0.25, 0.3963, 0.25], ["F", "4h", 0, 0.2053, 0.638]], "relaxed_in": "r²SCAN+U (U = 1 eV on Cr)", "starting_structure": "a calculated one from the Open Quantum Materials Database"}, "values": {"refractive_index_at_long_wavelengths": 1.65, "electronic_permittivity": 2.71, "refractive_index_at_589_nm": 1.67, "refractive_index_at_589_nm_by_polarisation": {"along a": 1.63, "along b": 1.71, "along c": 1.67}, "birefringence_at_long_wavelengths": 0.067, "birefringence_at_589_nm": 0.075, "abbe_number": 43, "onset_of_direct_absorption_at_1_per_μm_eV": 4.67, "onset_above_band_gap_eV": 0.27, "onset_of_direct_absorption_at_10_per_μm_eV": 5.19, "direct_absorption_at_589_nm_per_μm": 0, "efficiency_of_an_ideal_solar_cell_0.5_μm_thick_by_direct_absorption_percent": 0.0}, "ground_state": {"method": "r²SCAN+U", "program": "dft", "energy_above_hull_meV_per_atom": 31, "magnetic_order": "antiferromagnetic"}, "notes_on_the_results": {"notes": ["Every transition is moved up by 1.63 eV, which makes the least direct gap 4.44 eV, as in HSE06. The band gap in HSE06 is 4.40 eV, and without phonons nothing is absorbed between the two.", "The transition across r²SCAN+U's least direct gap, at the zone-boundary point k = (0, 0.5, 0), is forbidden or nearly so: its Kane energy 2|p|²/m is under 0.01 eV. No transition at that point up to 3.0 eV higher has a mean Kane energy of 1 eV.", "The polarisations' onsets lie close together: their spread, from where one reaches 1 per μm to where all do, is 0.04 eV.", "Up to 11 eV, the mean ε₂, smoothed by 0.1 eV, has peaks of 0.92 at 5.3 eV, 1.1 at 6.1 eV, 1.4 at 6.9 eV and 3.5 at 10.4 eV."]}, "run_times": {"this_property": ["HSE06 single point with band energies (12 atoms, 54 k-points, bands at 7 k-points, spin-polarised): 28 s on 16 vCPUs (AMD EPYC).", "r²SCAN+U single point with independent-particle optics (12 atoms, 240 k-points, 120-point k-mesh for the optics, 107 bands, k·p interpolation between the k-points, spin-polarised): 46 s on 16 vCPUs (AMD EPYC).", "r²SCAN+U single point with independent-particle optics (12 atoms, 240 k-points, 1 k-point for the optics, 30 empty bands, spin-polarised): 32 s on 16 vCPUs (AMD EPYC).", "Together these used 28 vCPU-minutes."]}}